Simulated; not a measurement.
{"formula": "Zr6RhPd", "space_group": "R-3", "property": "relaxed structure and formation energy", "method": {"name": "r²SCAN", "program": "dft", "known_error": "On alloys and other crystals with few anions or none in our tests, it missed measured formation enthalpies by 0.05 eV per atom and volumes by 1.5% on average. Its competing phases and elements may have used any of our builds. Put on one zero, their energies agreed within 0.13 meV per atom in nine of ten, but about one magnetic run in fifty ended in another state."}, "notes": ["A learned potential took the relaxation's first steps, and DFT finished it. No distortion of lower symmetry was looked for, except any that an order of spins or orbitals brings, so the crystal may be unstable against one.", "The hull is built from a list of measured and predicted phases of these elements, in the same method. Most of those were relaxed by a learned potential and then loosely by DFT, which in a few left the potential's cell as it was.", "In our tests the cohesive energies of 22 transition metals missed by 0.4 eV per atom on average, and a compound carries its elements' errors in proportion.", "The states at the Fermi level are averaged over about 0.1 eV.", "The formation energy is relative to ω-Zr (lower in r²SCAN than its usual form), fcc Rh and fcc Pd (ferromagnetic in r²SCAN, unlike the real metal; the moments lower that metal by about 10 meV per Pd atom).", "Our list of phases has no other structure of this formula, so none was compared."], "structure": {"cell": {"a": 7.935, "c": 8.949}, "sites": [["Zr", "18f", 0.0078, 0.2409, 0.2393], ["Rh", "3a", 0, 0, 0], ["Pd", "3b", 0, 0, 0.5]], "relaxed_in": "r²SCAN", "before_relaxation": {"source": "a calculated one from the Alexandria database", "space_group": "P-1", "cell": {"a": 5.457, "b": 5.457, "c": 5.498, "alpha": 91.05, "beta": 90.22, "gamma": 92.36}, "sites": [["Zr", "2i", 0.002, 0.5085, 0.7511], ["Zr", "2i", 0.2491, 0.0052, 0.4965], ["Zr", "2i", 0.4828, 0.2476, 0.0006], ["Rh", "1a", 0, 0, 0], ["Pd", "1h", 0.5, 0.5, 0.5]]}}, "values": {"formation_energy_eV_per_atom": -0.311, "energy_above_hull_meV_per_atom": 95, "cohesive_energy_eV_per_atom": 5.77, "band_gap_eV": 0.0, "states_at_fermi_level_per_eV_per_atom": 0.99, "unenhanced_sommerfeld_coefficient_mJ_per_K2_per_mol_of_atoms": 2.34, "density_g_per_cm3": 7.73, "volume_Å3_per_atom": 20.33, "magnetic_order": "none", "dimensions_of_bonding": 3, "is_polar": false, "nearest_neighbours_Å": {"Zr–Zr": 2.73, "Zr–Rh": 2.85, "Zr–Pd": 3.0}, "neighbours": {"Zr": "10 Zr (2 at 2.73 to 2.77 and 8 at 3.26 to 3.56 Å), 2 Rh at 2.85 and 3.25 Å and 2 Pd at 3.00 and 3.13 Å", "Rh": "12 Zr (6 at 2.85 and 6 at 3.25 Å) [distorted icosahedron]", "Pd": "12 Zr (6 at 3.00 and 6 at 3.13 Å) [icosahedron]"}, "lowest_mixture_of_other_formulas": [{"formula": "Zr4RhPd", "space_group": "Cmmm", "share_of_atoms": 0.75, "formation_energy_eV_per_atom": -0.542, "structure_is_from": "OQMD"}, {"formula": "Zr", "share_of_atoms": 0.25}], "energy_above_that_mixture_meV_per_atom": 95}, "notes_on_the_results": {"notes": ["The crystal's relaxation began in space group P-1 with 8 atoms in the primitive cell, and ended within 0.03 Å of the higher symmetry of space group R-3.", "No lower state came from starting with parallel or opposed spins. The first, coarse run had moments, which died in the relaxation."]}, "run_times": {"relaxation_and_ground_state": ["The learned potential PET-MAD, first guess at the structure, which DFT may not use (8 atoms): 23 s on 4 vCPUs (Intel Xeon).", "r²SCAN single point, 2 runs (8 atoms): 13 s (200 k-points, light settings) and 16 s (54 k-points, spin-polarised) on 4 vCPUs (Intel Xeon).", "r²SCAN single point, 15 runs (light settings): from 8 s (8 atoms, 250 k-points) to 27 s (16 atoms, 5×5×5 k-mesh, spin-polarised) on 16 vCPUs (AMD EPYC), summing to 4.1 min.", "r²SCAN relaxation, 3 runs (8 atoms): from 39 s to 54 s (both of those: 250 k-points, spin-polarised, 10 steps) on 16 vCPUs (AMD EPYC), summing to 2.4 min.", "r²SCAN single point with band energies (8 atoms, 280 k-points, bands at 697 k-points): 27 s on 16 vCPUs (AMD EPYC).", "Together these used 1.9 vCPU-hours."]}}